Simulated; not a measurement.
{"formula": "SrLaInO4", "space_group": "Pca2_1", "property": "dielectric response", "method": {"name": "r²SCAN perturbation theory, at 0 K", "program": "dft", "known_error": "In our tests against measurements, in r²SCAN, electronic permittivities of main-group and closed-shell compounds were typically 4% too high (65 crystals), and static ones under 20 were 4% off (85, mostly measured at room temperature)."}, "notes": ["The indices and the reflectance, at normal incidence, hold well below the gap and above the vibrations, and the polarisability is by Clausius and Mossotti's relation. A single permittivity is a mean over directions, and the single index and the reflectance follow from the mean electronic permittivity. The principal indices are listed lowest first, and the birefringence is their spread.", "Tensors have x along a and y in the plane of a and b, and a Born tensor is that of the atom at its site's listed position, with a row for each direction of the field. An element's sites are numbered in the structure's order.", "The listed frequencies are harmonic, at Γ and transverse, with each degenerate set given once. Stability away from Γ wasn't calculated.", "The static permittivity is for a cell that keeps its shape, so it leaves out any part from a piezoelectric strain.", "The remaining notes are on the crystal's structure and ground state.", "The gap in r²SCAN is typically 20 to 30% too narrow, by our tests."], "values": {"static_permittivity": 17.8, "electronic_permittivity": 4.03, "ionic_permittivity": 13.8, "refractive_index": 2.01, "principal_refractive_indices": [2.006, 2.009, 2.01], "birefringence": 0.004, "reflectance_below_the_gap": 0.112, "electronic_polarisability_Å3_per_formula_unit": 13.1, "static_permittivity_tensor": [[17.9, 0, 0], [0, 17.9, 0], [0, 0, 17.6]], "electronic_permittivity_tensor": [[4.04, 0, 0], [0, 4.04, 0], [0, 0, 4.02]], "born_charges_e": [{"site": "Sr", "mean": 2.45, "tensor": [[2.57, 0.02, -0.01], [0.11, 2.38, 0.01], [0.11, -0.04, 2.4]]}, {"site": "La", "mean": 4.04, "tensor": [[4.22, 0.15, -0.17], [0.01, 3.95, 0.23], [0.01, 0.22, 3.94]]}, {"site": "In", "mean": 3.28, "tensor": [[3.11, 0.12, -0.11], [0.13, 3.36, -0.03], [0.06, -0.07, 3.36]]}, {"site": "O1", "mean": -2.37, "tensor": [[-2.16, -0.2, 0.31], [-0.17, -2.36, -0.17], [0.3, -0.17, -2.59]]}, {"site": "O2", "mean": -2.44, "tensor": [[-2.02, 0.35, 0.13], [0.35, -2.78, 0.17], [0.2, 0.1, -2.51]]}, {"site": "O3", "mean": -2.38, "tensor": [[-2.52, 0.07, -0.02], [0.09, -2.68, -0.19], [-0.01, -0.19, -1.94]]}, {"site": "O4", "mean": -2.58, "tensor": [[-3.21, 0.23, 0.36], [0.27, -1.87, 0.19], [0.26, 0.19, -2.66]]}], "infrared_active_frequencies_cm-1": [64, 79, 79, 94, 104, 112, 113, 123, 125, 127, 132, 136, 145, 147, 148, 148, 165, 169, 173, 173, 177, 186, 207, 210, 213, 227, 229, 229, 244, 248, 252, 257, 261, 269, 270, 270, 279, 299, 303, 310, 326, 339, 341, 349, 354, 366, 371, 414, 421, 436, 448, 459, 472, 488, 489, 537, 538, 550, 623, 624], "permittivity_that_each_adds": [0.07, 0.09, 0.01, 0.46, 0.46, 0.04, 0.01, 0.27, 0.0, 0.05, 0.03, 0.55, 0.16, 0.54, 0.46, 0.01, 0.1, 0.04, 0.26, 0.69, 0.03, 0.0, 0.24, 0.5, 0.37, 0.76, 0.04, 0.7, 0.78, 0.74, 0.43, 0.42, 0.08, 0.73, 0.64, 0.0, 0.0, 0.51, 0.79, 1.1, 0.03, 0.03, 0.01, 0.0, 0.01, 0.06, 0.04, 0.02, 0.0, 0.02, 0.08, 0.03, 0.0, 0.07, 0.0, 0.12, 0.0, 0.11, 0.0, 0.0], "other_optical_frequencies_cm-1": [70, 84, 106, 118, 137, 150, 158, 171, 190, 212, 235, 262, 276, 289, 309, 349, 385, 421, 429, 549, 562], "highest_polar_longitudinal_frequency_cm-1": 624}, "structure": {"cell": {"a": 12.557, "b": 5.945, "c": 5.86}, "sites": [["Sr", "4a", 0.1477, 0.2067, 0], ["La", "4a", 0.146, 0.6932, 0.4808], ["In", "4a", 0.0005, 0.2461, 0.4895], ["O", "4a", 0.0281, 0.46, 0.7804], ["O", "4a", 0.0324, 0.9511, 0.69], ["O", "4a", 0.1696, 0.3008, 0.4138], ["O", "4a", 0.1744, 0.7756, 0.0823]], "relaxed_in": "r²SCAN", "starting_structure": "a calculated one from the Materials Project"}, "ground_state": {"method": "r²SCAN", "program": "dft", "energy_above_hull_meV_per_atom": 35, "magnetic_order": "none"}, "notes_on_the_results": {"notes": ["Of the 13.8 that the ions add to the mean permittivity, 1.10 comes from the vibration at 310 cm⁻¹ (kinetic energy 86% O and 11% In). The lowest vibration that adds 0.1 or more is at 94 cm⁻¹ (79% Sr and 12% In), and adds 0.46. The polar vibrations' mean frequency, weighted by what each adds and taken over inverse squares, is 185 cm⁻¹.", "The lowest optical vibration's kinetic energy is 37% In, 33% La, 15% Sr and 14% O, and the highest one's 100% O."]}, "run_times": {"this_property": ["r²SCAN DFPT Γ-point phonons, permittivity and Born charges with their ground state (28 atoms, 24 k-points, further k-points of its own for the field's response): 7.1 min on 4 vCPUs (Intel Xeon 6975P-C)."]}}